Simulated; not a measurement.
{"formula": "C6H8N6", "space_group": "C2/c", "property": "electric field gradients and quadrupole couplings", "method": {"name": "r²SCAN+rVV10", "program": "dft", "known_error": "In our tests on 74 crystals, 83 quadrupole couplings of various elements lay typically 10% from the measured ones, and within 25% four times in five, though small ones can be far off."}, "notes": ["The gradients are for atoms at rest. Vzz is the tensor's principal value of largest size. A coupling is the size of eQVzz/h, for the isotope's tabulated quadrupole moment Q (Stone, IAEA, INDC(NDS)-0833, 2021). A site's number counts its element's sites in the structure's order.", "Our tests had no ²H, and no ¹⁴N in a molecule. Where water or a CH₃, NH₃ or NH₄ group turns, a measured coupling is an average, and can be far smaller.", "The remaining notes are on the crystal's structure and ground state.", "In a crystal of molecules, the gap in r²SCAN+rVV10 was typically 35 to 45% narrower than by G₀W₀ in our tests."], "values": {"sites": {"C1": {"Vzz_1e21_V_per_m2": -1.39, "asymmetry": 0.39}, "C2": {"Vzz_1e21_V_per_m2": 4.13, "asymmetry": 0.14}, "C3": {"Vzz_1e21_V_per_m2": -2.34, "asymmetry": 0.64}, "H1": {"Vzz_1e21_V_per_m2": 2.77, "asymmetry": 0.08, "isotope": "2H", "quadrupole_coupling_size_MHz": 0.191, "highest_NQR_line_MHz": 0.147}, "H2": {"Vzz_1e21_V_per_m2": 2.72, "asymmetry": 0.07, "isotope": "2H", "quadrupole_coupling_size_MHz": 0.188, "highest_NQR_line_MHz": 0.144}, "H3": {"Vzz_1e21_V_per_m2": 2.7, "asymmetry": 0.09, "isotope": "2H", "quadrupole_coupling_size_MHz": 0.186, "highest_NQR_line_MHz": 0.144}, "H4": {"Vzz_1e21_V_per_m2": 2.69, "asymmetry": 0.09, "isotope": "2H", "quadrupole_coupling_size_MHz": 0.186, "highest_NQR_line_MHz": 0.144}, "N1": {"Vzz_1e21_V_per_m2": -7.97, "asymmetry": 0.11, "Vzz_axis": "at 54° to its shortest bond (to C)", "isotope": "14N", "quadrupole_coupling_size_MHz": 3.94, "highest_NQR_line_MHz": 3.06}, "N2": {"Vzz_1e21_V_per_m2": -6.04, "asymmetry": 0.55, "Vzz_axis": "at 90° to its shortest bond (to N)", "isotope": "14N", "quadrupole_coupling_size_MHz": 2.99, "highest_NQR_line_MHz": 2.65}, "N3": {"Vzz_1e21_V_per_m2": -8.94, "asymmetry": 0.75, "Vzz_axis": "at 33° to its shortest bond (to C)", "isotope": "14N", "quadrupole_coupling_size_MHz": 4.42, "highest_NQR_line_MHz": 4.14}}}, "structure": {"cell": {"a": 14.903, "b": 6.801, "c": 6.8, "beta": 92.28}, "sites": [["C", "8f", 0.0453, 0.0212, 0.0356], ["C", "8f", 0.1054, 0.3298, 0.5781], ["C", "8f", 0.1638, 0.1634, 0.1357], ["H", "8f", 0.0544, 0.3758, 0.4695], ["H", "8f", 0.0889, 0.3853, 0.7228], ["H", "8f", 0.1715, 0.3822, 0.5395], ["H", "8f", 0.2115, 0.2766, 0.1801], ["N", "8f", 0.0794, 0.2005, 0.0672], ["N", "8f", 0.1084, 0.1163, 0.5828], ["N", "8f", 0.1844, 0.0258, 0.6479]], "relaxed_in": "r²SCAN+rVV10", "starting_structure": "a measured one from the Crystallography Open Database"}, "ground_state": {"method": "r²SCAN+rVV10", "program": "dft", "energy_above_hull_meV_per_atom": 211, "magnetic_order": "none"}, "notes_on_the_results": {"notes": ["By Löwdin's projections, N1's p orbital along the axis of Vzz holds 1.58 electrons, and the two across it 1.18 each on average; N2's p orbital along the axis of Vzz holds 1.45 electrons, and the two across it 1.14 each on average; N3's p orbital along the axis of Vzz holds 1.54 electrons, and the two across it 1.12 each on average. These counts move charge from anions to cations, so they compare only between sites with like neighbours, and to about 0.03 electron. In our tests such counts followed large changes of a gradient, but not always those of about 10%.", "The remaining notes are on the crystal's structure and ground state.", "Its volume ends 5% smaller than in the measured structure from which it began. The calculation leaves out thermal and zero-point expansion."]}, "run_times": {"this_property": ["r²SCAN+rVV10 single point with electric field gradients (40 atoms, 120 k-points): 13 s on 16 vCPUs (AMD EPYC).", "r²SCAN+rVV10 single point (40 atoms, 120 k-points): 17 s on 16 vCPUs (AMD EPYC).", "Together these used 8.0 vCPU-minutes."]}}